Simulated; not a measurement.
{"material": "amorphous Co₅₆Fe₂₂Nb₁₇B₅", "nominal_atomic_percent": {"B": 5.0, "Co": 56.0, "Fe": 22.0, "Nb": 17.0}, "how_its_cells_were_made": "The learned potential PET-OMat-S 1.0 cooled 4 melts of about 100 atoms (starting temperature 3200 to 3500 K) at 89 to 96 K/ps, with its pressure corrected to DFT's, to 45% of their starting temperature, and then to 300 K in a few ps. VASP, in r²SCAN at one k-point, with collinear spin from a ferromagnetic start, then relaxed each glass's atoms and volume at 0 K. So fast a quench leaves more disorder than a real glass has, and the composition may really crystallise or unmix.", "cell": "Number 2 of 3. One cell's values scatter about the glass's.", "atoms_in_the_cell": {"B": 5, "Co": 56, "Fe": 22, "Nb": 17}, "structure": {"method": "A learned potential's quench, relaxed in r²SCAN by VASP.", "cubic_cell_side_angstrom": 10.643, "positions_angstrom": {"B": [[8.03, 2.27, 3.35], [1.08, 1.49, 2.4], [0.23, 1.24, 3.95], [4.26, 8.2, 0.46], [5.36, 6.77, 0.7]], "Co": [[6.82, 6.68, 6.05], [7.95, 4.27, 2.71], [0.7, 10.13, 1.5], [6.42, 1.71, 4.77], [5.65, 10.28, 3.89], [5.95, 5.54, 2.23], [6.39, 4.62, 7.49], [4.77, 9.57, 7.86], [9.93, 3.1, 3.55], [6.25, 2.82, 9.13], [3.93, 0.95, 3.13], [8.71, 10.24, 7.72], [0.8, 3.42, 1.77], [7.64, 2.03, 7.35], [1.04, 4.83, 3.88], [3.88, 4.88, 3.5], [9.61, 3.44, 7.56], [2.09, 5.48, 1.64], [4.43, 1.24, 8.19], [9.71, 6.08, 8.97], [3.74, 6.35, 10.13], [3.39, 9.56, 1.78], [10.16, 7.45, 4.42], [3.07, 3.1, 2.27], [3.17, 8.29, 9.01], [2.68, 6.04, 7.8], [2.53, 6.54, 4.53], [1.92, 10.56, 3.49], [3.94, 10.29, 10.04], [8.54, 5.25, 6.78], [1.55, 8.88, 5.16], [1.34, 3.88, 7.95], [6.86, 3.77, 0.59], [2.49, 4.39, 5.81], [2.4, 10.32, 7.72], [9.14, 3.33, 0.97], [8.76, 1.86, 9.5], [7.62, 0.16, 2.93], [5.36, 2.69, 6.7], [2.3, 3.6, 10.57], [2.37, 1.71, 9.22], [7.76, 6.72, 3.43], [10.27, 9.9, 3.88], [1.08, 0.58, 5.7], [0.32, 1.58, 0.25], [4.5, 5.4, 6.14], [5.07, 6.88, 7.93], [5.39, 0.16, 1.26], [5.87, 5.35, 9.83], [9.04, 7.57, 7.0], [7.39, 9.64, 0.63], [1.96, 2.33, 4.2], [9.63, 1.09, 2.22], [3.68, 8.81, 3.95], [10.44, 7.91, 0.18], [1.5, 10.14, 9.98]], "Fe": [[0.32, 3.06, 5.7], [8.33, 3.27, 5.4], [8.49, 8.44, 9.46], [4.63, 2.08, 10.62], [2.61, 1.08, 0.98], [4.35, 4.54, 0.9], [10.57, 3.61, 9.81], [9.3, 5.34, 4.6], [6.42, 0.16, 6.51], [9.59, 10.36, 10.28], [8.18, 4.24, 9.28], [7.42, 6.5, 8.53], [5.49, 8.76, 5.68], [5.12, 6.86, 4.28], [3.75, 6.96, 2.15], [4.16, 2.92, 4.73], [7.54, 1.49, 0.85], [10.33, 9.38, 6.27], [5.88, 8.22, 9.83], [6.95, 8.63, 7.55], [2.11, 8.08, 0.42], [2.58, 2.22, 6.83]], "Nb": [[10.08, 5.74, 2.04], [5.73, 2.68, 2.5], [0.51, 8.39, 8.4], [0.52, 6.0, 6.51], [3.22, 7.94, 6.49], [1.33, 5.85, 9.81], [6.67, 0.2, 9.23], [3.76, 0.28, 5.62], [1.3, 7.98, 2.83], [7.81, 6.46, 0.59], [0.14, 1.12, 7.99], [6.06, 8.37, 2.28], [3.94, 4.05, 8.56], [7.93, 8.84, 4.85], [8.95, 0.91, 5.27], [6.42, 4.6, 4.65], [9.1, 8.67, 2.1]]}}, "density": {"method": "The volume that VASP's r²SCAN gave after the learned potential's quench.", "known_error": "Against 31 measured amorphous metals it was 3% high on average, and its root-mean-square error in a change was 9%.", "g_per_cm3": 8.49}}